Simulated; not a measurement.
{"molecule": "LaCl3(thf)", "what": "The cross section and rate for the ionisation of trichloro(tetrahydrofuran)lanthanum by electrons, with its polarisability, in the gas", "formula": "C4H8Cl3LaO", "ligands": {"thf": "tetrahydrofuran"}, "about": "Each species is calculated as one molecule in vacuum, in its lowest form found. Molecules are chosen to fill series, and some have never been made.", "series": ["The ions of MCl3(thf), in the gas", "The ions of LaCl3L (L neutral), in the gas"], "method": {"structure": "The lowest form found of the neutral, a singlet, from starts that the learned potential OrbMol-v2 proposed. It was relaxed in ωB97X-D3(BJ), in PySCF.", "cross_section": "The binary-encounter-Bethe (BEB) model of Kim and Rudd (Phys. Rev. A 50, 3954), a formula with no fitted constant, on the binding and kinetic energies of Hartree–Fock orbitals from PySCF 2.15.1. Those are in def2-TZVP. The level with the largest share (94%) of the orbital that ωB97X-D3(BJ)'s ion lacks is moved to ωB97M-V's vertical ionisation energy, as is any that lies above that, and the others keep Hartree–Fock's energies, which are often too deep. The rates depend strongly on those levels, so they're rougher than the peak. It's the total over all the ions that a collision gives, but leaves out excitation followed by autoionisation. Orbitals of like energies are listed together. Atoms beyond Ne have that basis uncontracted, and SBKJC core potentials, after Huo and Kim (Chem. Phys. Lett. 319, 576). Ionisation from those cores is left out.", "on_G₀W₀'s_levels": "The same sum, on ωB97X-D3(BJ)'s orbitals in that basis, with their binding energies from PySCF's G₀W₀ (density-fitted, by analytic continuation), and with no level moved. Each estimates a band of the photoelectron spectrum, without spin–orbit coupling, though beyond about 20 eV a real band often breaks up into satellites. Levels that DFT puts deeper than 40 eV only keep DFT's energies, and are marked so. A level's make-up is Löwdin's, in the free atoms' orbitals.", "dipole_and_polarisability": "ωB97M-V without its VV10 term, in PySCF, with all electrons in x2c-TZVPPall and diffuse functions. The polarisability is the electronic part alone, from the dipole in small static fields."}, "checks_against_measurements": ["On 1 measured peak cross section of a transition metal's compound, BEB on Hartree–Fock's levels is off by 0.30 Å² (2.0%), but that is too few to judge. BEB on G₀W₀'s levels is off by 9.7%.", "The rates, and the cross sections away from the peak, aren't checked.", "On 23 measured first photoelectron bands of transition metals' compounds (mostly closed shells), G₀W₀ is off by a mean of 0.25 eV (2.6%) and at most 0.7 eV, which passes the limit of 5% that was set beforehand. Their deeper levels aren't checked.", "On 16 measured polarisabilities (of hydrides, halides, three metallocenes and OsO4), ωB97M-V is off by a mean of 0.31 Å³ (3.6%), which passes the limit of 6% that was set beforehand, as do its trends. It had no case like this one, so this counts as unchecked."], "doubts": ["Some of these results are doubtful; see the notes after them."], "vertical_ionisation_energy_eV": {"ωB97M-V": 10.65, "PBE0-D3(BJ)": 10.01, "r²SCAN-D4": 9.61, "B2GP-PLYP-D3(BJ)": 10.63}, "Hartree–Fock_orbitals_[binding_eV,kinetic_eV,electrons]": [[11.5, 23.6, 4, "moved to the ionisation energy"], [11.6, 22.4, 4], [11.9, 21.9, 4], [12.4, 22.6, 4], [12.6, 23.6, 2], [13.5, 48.5, 2], [14.2, 30.0, 2], [14.4, 37.2, 2], [14.9, 34.9, 2], [15.5, 47.1, 2], [16.8, 38.1, 2], [17.6, 28.0, 2], [17.8, 42.8, 2], [20.0, 36.5, 2], [20.2, 32.5, 2], [23.5, 39.1, 4], [26.5, 21.1, 4], [27.9, 16.2, 2], [28.6, 39.1, 2], [28.7, 26.3, 2], [30.0, 17.8, 4], [30.3, 38.4, 2], [39.4, 66.0, 2], [49.4, 17.0, 2], [307.5, 436.0, 8], [561.6, 794.4, 2]], "BEB_cross_section_Å²": {"12 eV": 0.469, "15 eV": 3.44, "20 eV": 8.88, "30 eV": 16.5, "50 eV": 23.2, "70 eV": 24.6, "100 eV": 24.0, "200 eV": 18.9, "500 eV": 11.1, "1000 eV": 6.69}, "its_peak": {"eV": 74, "Å²": 24.7}, "BEB_rate_coefficient_for_Maxwellian_electrons_m³_per_s": {"kT = 2 eV": {"value": 4.7e-16, "with_the_methods'_highest_and_lowest_ionisation_energies": [4.7e-16, 6.4e-16]}, "kT = 3 eV": {"value": 4.4e-15, "with_the_methods'_highest_and_lowest_ionisation_energies": [4.4e-15, 5.3e-15]}, "kT = 5 eV": {"value": 3.1e-14, "with_the_methods'_highest_and_lowest_ionisation_energies": [3.1e-14, 3.4e-14]}, "kT = 10 eV": {"value": 1.7e-13, "with_the_methods'_highest_and_lowest_ionisation_energies": [1.7e-13, 1.8e-13]}}, "on_G₀W₀'s_levels": {"G₀W₀_levels_[binding_eV,kinetic_eV,electrons,make-up]": [[10.8, 23.4, 8, "97% Cl 3p"], [11.1, 22.6, 4, "89% Cl 3p"], [11.5, 22.6, 4, "83% Cl 3p"], [11.7, 26.2, 2, "82% Cl 3p"], [12.1, 48.6, 2, "47% O 2p, 20% H 1s"], [13.4, 30.2, 2, "52% C 2p, 45% H 1s"], [13.5, 39.9, 2, "76% C 2p"], [14.0, 35.7, 2, "73% C 2p, 23% H 1s"], [14.1, 48.2, 2, "41% C 2p, 39% O 2p"], [15.6, 36.8, 2, "49% C 2p, 26% H 1s"], [16.4, 29.1, 2, "63% C 2p, 29% H 1s"], [16.5, 43.2, 2, "41% C 2p, 32% O 2p"], [18.2, 35.7, 2, "45% C 2p, 25% O 2p"], [18.5, 30.7, 2, "56% C 2p"], [21.1, 38.9, 2, "32% C 2p, 28% C 2s"], [21.2, 41.6, 2, "33% C 2s, 28% H 1s"], [22.7, 18.8, 4, "76% Cl 3s"], [23.3, 15.0, 2, "87% Cl 3s"], [25.3, 41.2, 2, "52% C 2s, 20% H 1s"], [26.0, 39.2, 2, "39% C 2s, 26% La 5p"], [26.7, 20.3, 4, "78% La 5p"], [26.7, 27.9, 2, "68% La 5p"], [33.6, 65.5, 2, "58% O 2s"], [44.6, 17.2, 2, "98% La 5s", "DFT's"], [281.5, 435.5, 8, "99% C 1s", "DFT's"], [525.2, 793.8, 2, "100% O 1s", "DFT's"]], "BEB_cross_section_Å²": {"12 eV": 0.947, "15 eV": 4.69, "20 eV": 10.8, "30 eV": 19.5, "50 eV": 26.6, "70 eV": 27.9, "100 eV": 26.9, "200 eV": 21.0, "500 eV": 12.2, "1000 eV": 7.33}, "its_peak": {"eV": 71, "Å²": 27.9}, "BEB_rate_coefficient_for_Maxwellian_electrons_m³_per_s": {"kT = 2 eV": 6.5e-16, "kT = 3 eV": 5.8e-15, "kT = 5 eV": 3.8e-14, "kT = 10 eV": 2e-13}, "agreement": "Its first level, at 10.77 eV, is 1% above ωB97M-V's vertical ionisation energy without its spin–orbit shift. Its peak is 13% above that on Hartree–Fock's levels, and its rate at kT = 3 eV is 31% above theirs."}, "in_ωB97M-V": {"dipole_moment_D": 6.51, "mean_polarisability_Å³": 20.3}, "atoms_in_ωB97X-D3(BJ)_Å": "La 0.000 0.000 0.000; Cl -0.696 -2.511 0.283; Cl 2.183 0.781 1.246; Cl -1.723 1.855 -0.678; C 3.687 -0.199 -2.152; C 3.210 0.921 -3.083; C 1.788 1.177 -2.599; O 1.335 -0.102 -2.061; C 2.438 -1.055 -2.019; H 4.536 -0.768 -2.557; H 3.969 0.206 -1.168; H 3.203 0.579 -4.130; H 3.831 1.826 -3.022; H 1.083 1.476 -3.387; H 1.759 1.919 -1.783; H 2.374 -1.612 -1.070; H 2.306 -1.759 -2.855", "notes_on_the_results": {"doubts": ["In r²SCAN-D4 and B2GP-PLYP-D3(BJ), LaCl3(thf)⁺ at the neutral's structure slid away from the electronic state that it started in."]}, "run_times": ["ωB97X-D3(BJ) relaxations of a neutral species, with its vibrations, and its single points in four functionals and with spin–orbit coupling, and its ions at that structure, its Hartree–Fock orbitals and its dipole in small fields, in PySCF (17 atoms): 1,485 s on 16 vCPUs (AMD EPYC).", "ωB97X-D3(BJ) single points of a neutral and its cation, with the neutral's Hartree–Fock orbitals and G0W0 levels, in PySCF (17 atoms): 225 s on 16 vCPUs (AMD EPYC)."]}